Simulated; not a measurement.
{"formula": "TmAgPb", "space_group": "P-62m", "property": "electron–phonon coupling and superconductivity", "method": {"name": "An attempt at harmonic phonons and their coupling to the electrons by linear response in r²SCAN, without spin–orbit coupling, and then at the isotropic Eliashberg equations, with an assumed μ* of 0.13, the conventional value (arXiv:cond-mat/9604124), which we take at the phonons' root mean square energy", "program": "our DFT code"}, "notes": ["Our DFT code relaxed the crystal again in r²SCAN, where its volume is the same. Linear response gave its harmonic phonons and their coupling to the electrons, on a mesh that stands for a supercell 13 Å wide. The electrons' smearing of 0.4 eV, with which the phonons were calculated, can hide a weak charge-density wave. For the sums over the Fermi surface, the phonons and their coupling were interpolated onto a much denser mesh.", "The 4f moments of Tm, which would break the pairs and could remove any transition, are left out. Spin–orbit coupling is left out, which may matter with Pb.", "The remaining notes are on the crystal's structure and ground state.", "A real form can lie above another if it is made at high pressure or temperature. DFT can also misrank two forms, as r²SCAN puts rutile above anatase, and hcp Co above bcc.", "Tm is calculated as trivalent, with its 4f electrons held in the core, so their moment and levels are left out. Its PAW file is pslibrary's, regenerated with an added f projector that was set by agreement with VASP.", "The ground state's values with spin–orbit coupling are our DFT code's without it, plus the changes that VASP finds in r²SCAN, since our DFT code can't add it with our PAW files that hold 4f electrons in the core."], "caution": "Some of these results are doubtful; see the notes after them.", "values": {"electron_phonon_coupling_lambda": null, "superconducting_temperature_without_4f_moments_K": null}, "structure": {"cell": {"a": 7.436, "c": 4.475}, "sites": [["Tm", "3f", 0.4275, 0, 0], ["Ag", "3g", 0.7527, 0, 0.5], ["Pb", "1a", 0, 0, 0], ["Pb", "2d", "1/3", "2/3", 0.5]], "relaxed_in": "r²SCAN", "starting_structure": "a calculated one from the Materials Project"}, "ground_state": {"method": "r²SCAN", "program": "our DFT code", "energy_above_hull_meV_per_atom": 22, "magnetic_order_without_4f_moments": "none"}, "notes_on_the_results": {"notes": ["No value is given. It is a semimetal or a poor metal, with a plasma energy of 1.5 eV in r²SCAN, whose few carriers depend too much on the functional and the mesh.", "The run's numbers follow all the same. They may be far off.", "Coupling: λ = 0.15, with 0.12 states per eV per atom at r²SCAN's Fermi level. The phonons that couple have a logarithmic mean of 7.0 meV and a root mean square of 9.7 meV, so λ⟨ω²⟩ = 14 meV². That product goes inversely as the mass of the atoms that move, so it weighs light atoms most, and compares the strength of scattering only between crystals of like masses. The highest phonon is 19.5 meV.", "Phonons under 8.0 meV give half of λ. By wavevector, the 11% of the zone that couples most strongly gives half. The three lowest of the 27 branches give 30%. By the atoms that move, Tm gives 0.05, Ag gives 0.05 and Pb gives 0.05.", "Transition: the isotropic Eliashberg equations give none down to 0.1 K with an assumed repulsion of μ* = 0.13, or even 0.10.", "The coupling makes the electrons 1 + λ = 1.15 times as heavy, and with that their heat capacity over the temperature is γ = 0.99 mJ/(mol K²) per formula unit. The bands alone give a plasma energy of E = 1.5 eV and a Fermi speed of v = 0.41 × 10⁶ m/s, in the mean over directions. With no isotropic transition, no gap, penetration depth or coherence length is given.", "With an eighth of the points on the mesh for the Fermi surface, λ comes out 6% lower. That is usually mostly the coarser mesh's own error, and no error bar. The full mesh's density of states is within 3% of the converged one. The phonons' own mesh wasn't refined. At q = (0, 0, 0.5) and q = (0.5, 0, 0.5) in the reciprocal axes of the cell that is given, where a distortion would double the primitive cell, the phonons are merely interpolated, so an instability there could be missed.", "The remaining notes are on the crystal's structure and ground state.", "The crystal lies 22 meV per atom above another structure of this formula, one built by analogy with a form of HoAgPb, in space group P6_3mc."], "on_the_method": {"known_error": "In our tests on 39 superconductors it gave 0.3 to 5.5 times the measured transition temperature, and typically 1.3 times, on 20 its λ was typically 1.5 times the value inferred from experiment, and a few metals that hardly superconduct, or don't, got transitions of up to 12 K, but no crystal in those tests has 4f moments. Those runs had passed the checks that this one failed."}}, "run_times": {"this_property": ["Our DFT code, r²SCAN single point, 2 runs (9 atoms): 10 s (45 k-points) and 15 s (539 k-points) on 4 vCPUs.", "Our DFT code, r²SCAN relaxation (9 atoms, 225 k-points, 2 steps): 20 s on 4 vCPUs (Intel Xeon).", "Our DFT code, r²SCAN DFPT electron–phonon coupling with its ground state, Boltzmann resistivity and Eliashberg equations (9 atoms, 96 k-points, 12-point q-mesh, 2,592-point fine k- and q-mesh): 18 min on 60 vCPUs (Intel Xeon).", "Together these used 18 vCPU-hours."]}}